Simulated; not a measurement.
{"formula": "ScZr3Al8", "space_group": "P3m1", "property": "Bader charges", "method": {"name": "r²SCAN, with Bader's analysis of the density", "program": "our DFT code", "known_error": "In our tests on over 100 crystals, our DFT code's and VASP's mean charges of an element differed by 0.01 e in the median, and by about 0.3 e at most, in perchlorates, where our DFT code's match a calculation with all the electrons."}, "notes": ["Sites are numbered by element in the order of the structure's list, and are given only where an element's atoms differ by 0.05 e or more.", "A Bader charge is not an oxidation state: in a salt it's usually smaller, and in an alloy it also counts how the atoms share the space.", "Our own script averages the atoms' charges, and gives any maximum of the density on a bond between two like atoms of a non-metal or metalloid to those atoms.", "Electrons between the atoms, as in an electride, count as an atom's unless the density has a maximum there."], "values": {"mean_charges_e": {"Sc": 1.37, "Zr": 0.96, "Al": -0.53}, "charges_of_unlike_sites_e": {"Al1": -0.33, "Al2": -0.46, "Al3": -0.6, "Al4": -0.56}, "mean_basin_volumes_Å3": {"Sc": 12.3, "Zr": 17.6, "Al": 18.3}}, "structure": {"cell": {"a": 5.288, "c": 8.747}, "sites": [["Sc", "1a", 0, 0, 0], ["Zr", "1a", 0, 0, 0.3685], ["Zr", "1b", "1/3", "2/3", 0.4991], ["Zr", "1b", "1/3", "2/3", 0.8664], ["Al", "1c", "2/3", "1/3", 0.4333], ["Al", "1c", "2/3", "1/3", 0.9339], ["Al", "3d", 0.4958, 0.5042, 0.1849], ["Al", "3d", 0.8372, 0.1628, 0.6825]], "relaxed_in": "r²SCAN", "starting_structure": "a calculated one from the Alexandria database"}, "ground_state": {"method": "r²SCAN", "program": "our DFT code", "energy_above_hull_meV_per_atom": 6, "magnetic_order": "none"}, "run_times": {"this_property": ["Our DFT code, r²SCAN single point with Bader charges (12 atoms, 450 k-points): 37 s on 4 vCPUs (AMD EPYC)."]}}